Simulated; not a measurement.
{"formula": "Ba2BiScO6", "space_group": "Fm-3m", "property": "Seebeck coefficient against doping and temperature", "of": {"carriers": "holes"}, "method": {"name": "Boltzmann equation at a constant relaxation time, on HSE06's bands with spin–orbit coupling", "program": "The DFT code and BoltzTraP2 26.3.1", "known_error": "In our only tests with gaps over 1 eV in r²SCAN, on three oxides and TiCoSb, whose gaps reach 2.2 eV, it fell short of all 14 measured coefficients, typically by a third. Our tests had bands that were fitted to HSE06's levels at fewer k-points."}, "notes": ["Each mass is that of one parabolic band with as many holes and the same conductivity or Seebeck coefficient.", "While one sign of carrier conducts, the coefficient depends on how the relaxation time changes with energy, and not on its length. The second set of values has scattering in proportion to the density of states, which in doped crystals missed measurements by more, nearly always falling short, and sometimes had the wrong sign.", "Doping only moves the Fermi level in the static crystal's bands, which is crude at 10²¹ per cm³. Phonon drag and polarons are left out, and whether the crystal can be so doped or so heated isn't calculated.", "The remaining notes are on the crystal's structure and ground state.", "The gap in r²SCAN is typically 20 to 30% too narrow, by our tests."], "caution": "Some of these results are doubtful; see the notes after them.", "values": {"net_doping_per_cm3": [1e+18, 1e+19, 1e+20, 1e+21], "seebeck_coefficient_microvolt_per_K": {"300 K": [736, 538, 341, 154], "600 K": [814, 615, 417, 223], "900 K": [859, 660, 462, 266]}, "seebeck_coefficient_with_scattering_by_density_of_states_microvolt_per_K": {"300 K": [680, 482, 289, 126], "600 K": [770, 572, 374, 183], "900 K": [819, 620, 422, 228]}, "conductivity_over_relaxation_time_1e18_per_ohm_m_s": {"300 K": [0.015, 0.15, 1.5, 14], "600 K": [0.013, 0.13, 1.3, 13], "900 K": [0.011, 0.11, 1.1, 11]}, "fermi_level_below_the_valence_band_top_eV": {"300 K": [-0.15, -0.09, -0.03, 0.05], "600 K": [-0.36, -0.24, -0.12, 0.01], "900 K": [-0.6, -0.42, -0.24, -0.05]}, "conductivity_mass_in_electron_masses": {"300 K": [1.9, 1.9, 1.9, 2.0], "600 K": [2.2, 2.2, 2.2, 2.2], "900 K": [2.5, 2.5, 2.5, 2.5]}, "seebeck_mass_in_electron_masses": {"300 K": [6.5, 6.5, 6.5, 6.4], "600 K": [6.0, 6.0, 6.0, 5.8], "900 K": [5.6, 5.6, 5.6, 5.6]}, "highest_power_factor_over_relaxation_time_1e10_W_per_m_K2_s": {"300 K": 34, "600 K": 63, "900 K": 79}, "doping_at_that_power_factor_per_cm3": {"300 K": 1e+21, "600 K": 1e+21, "900 K": 1e+21}, "seebeck_coefficient_at_that_power_factor_microvolt_per_K": {"300 K": 157, "600 K": 223, "900 K": 266}, "gap_of_these_bands_eV": 3.5}, "structure": {"cell": {"a": 8.383}, "sites": [["Ba", "8c", 0.25, 0.25, 0.25], ["Bi", "4a", 0, 0, 0], ["Sc", "4b", 0.5, 0.5, 0.5], ["O", "24e", 0.2499, 0, 0]], "relaxed_in": "r²SCAN", "starting_structure": "a calculated one from the Alexandria database"}, "ground_state": {"method": "r²SCAN", "program": "dft", "energy_above_hull_meV_per_atom": 0, "magnetic_order": "none"}, "notes_on_the_results": {"notes": ["HSE06's levels were calculated at every k-point. A rough fit to them, from r²SCAN's bands, served only to choose the first of those k-points.", "The bands have a gap of 3.50 eV, against a gap of 2.41 eV in r²SCAN with spin–orbit coupling.", "Within 0.3 eV of their top, the valence bands have maxima at Γ (one valley, shared by 2 bands), at Γ (one valley, 0.02 eV lower), at L (4 valleys, 0.16 eV lower) and at L (4 valleys, 0.20 eV lower). Valleys with a barrier of under 15 meV between them count as one. Where two bands cross, the interpolation can make the crossing look like a valley.", "The sums count the calculated bands' states within 1.2 eV of the band edges, with BoltzTraP2's limit on the Fermi function's argument (fd._FD_XMAX) set to 60. For the second set, our script finds the mean squared velocity at each energy in bins of 0.005 meV, on up to eight randomly shifted k-meshes.", "BoltzTraP2 interpolated the bands from 74 k-points that symmetry leaves distinct, and misses further points near the edges by about 1 meV. As a check, the sums were repeated with those further points in the interpolation, with other random shifts. That changes the given tables of Seebeck coefficients and conductivities by 1% or less, with a coefficient's size taken as at least 86 μV/K and at most 500.", "The highest power factor is sought among the dopings of 10¹⁷ to 10²¹ per cm³ that give the coefficient the carriers' own sign, and leave the Fermi level within 0.5 eV of the gap. At 600 and 900 K it is still rising at one of those limits."]}, "run_times": {"this_property": ["r²SCAN+SOC single point with band energies, 2 runs (10 atoms, 4×4×4 k-mesh): 8 s (bands at 20 k-points) and 14 s (bands at 74 k-points) on 16 vCPUs (AMD EPYC).", "r²SCAN+SOC single point with band energies, 3 runs (10 atoms, 4×4×4 k-mesh): from 14 s (bands at 3 k-points) to 18 s (bands at 5 k-points) on 4 vCPUs (Intel Xeon), summing to 48 s.", "Gaussian-process model of a hybrid's correction to the bands, 3 runs: 1 to 2 s each on 4 vCPUs (Intel Xeon), summing to 4 s.", "HSE06+SOC single point with band energies, 2 runs (10 atoms, 3×3×3 k-mesh, light settings): 53 s (bands at 20 k-points) and 56 s (bands at 28 k-points) on 16 vCPUs (AMD EPYC).", "HSE06+SOC single point with band energies (10 atoms, 3×3×3 k-mesh, bands at 98 k-points, light settings): 8.5 min on 16 vCPUs (Intel Xeon).", "BoltzTraP2, band interpolation and Boltzmann transport, 2 runs (10 atoms, 10 bands): 16 s (98 irreducible k-points) and 18 s (74 irreducible k-points) on 4 vCPUs (AMD EPYC).", "BoltzTraP2, band interpolation and search for valleys (10 atoms, 10 bands, 74 irreducible k-points): 3 s on 4 vCPUs (AMD EPYC).", "Together these used 2.9 vCPU-hours."]}}